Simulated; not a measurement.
{"formula": "KBa2CoO4", "space_group": "I4/mmm", "property": "magnetic ground state among collinear orders", "method": {"name": "r²SCAN+U (U = 2.3 eV on Co)", "program": "dft", "known_error": "On oxides and halides with a U in our tests, it told rightly whether a magnet has a net moment or is an antiferromagnet in 158 of 184, missed measured ordered moments by 0.3 μB on average, and gave an order to 10 of 11 that really have none. Its competing phases and elements may have used any of our builds. Put on one zero, their energies agreed within 0.13 meV per atom in nine of ten, but about one magnetic run in fifty ended in another state."}, "notes": ["The moments are spins alone, and a site's is that within a sphere whose radius is about 0.4 of its atom's shortest bond.", "In our tests on oxides, the gap in r²SCAN with a U missed measured ones by 0.5 eV on average, and was about as often too wide as too narrow."], "caution": "Some of these results are doubtful; see the notes after them.", "values": {"magnetic_order": "antiferromagnetic", "kind_of_order_is_decided_in_this_method": false, "net_moment_μB_per_formula_unit": 0.0, "site_moments_μB": {"Co": [1.73, -1.73]}, "list_of_orders": [{"order": "the ground state's order (spins opposed in half of the Co–Co pairs at 5.63 Å, half at 6.19 Å and all at 7.09 Å)", "energy_meV_per_magnetic_atom": -0.3}, {"order": "spins opposed in half of the Co–Co pairs at 5.63 Å, all at 6.19 Å and all at 7.09 Å", "energy_meV_per_magnetic_atom": -0.3}, {"order": "spins opposed in half of the Co–Co pairs at 5.63 Å, all at 6.19 Å and none at 7.09 Å", "energy_meV_per_magnetic_atom": -0.3}, {"order": "spins opposed in half of the Co–Co pairs at 5.63 Å, none at 6.19 Å and all at 7.09 Å", "energy_meV_per_magnetic_atom": 0.0}, {"order": "parallel spins", "energy_meV_per_magnetic_atom": 0}, {"order": "spins opposed in all of the Co–Co pairs at 5.63 Å, none at 6.19 Å and none at 7.09 Å", "energy_meV_per_magnetic_atom": 0.1}]}, "structure": {"cell": {"a": 6.191, "c": 7.089}, "sites": [["K", "2a", 0, 0, 0], ["Ba", "4d", 0, 0.5, 0.25], ["Co", "2b", 0, 0, 0.5], ["O", "8h", 0.2891, 0.2891, 0]], "relaxed_in": "r²SCAN+U (U = 2.3 eV on Co)", "starting_structure": "a calculated one from the Alexandria database"}, "ground_state": {"method": "r²SCAN+U", "program": "dft", "energy_above_hull_meV_per_atom": 29}, "notes_on_the_results": {"notes": ["By their coarse meshes of k-points, the list's energies can be several meV off.", "The lowest orders that were compared lie within 1 meV per magnetic atom of each other, so in this method the crystal would order only below about 10 K, if at all, unless other pairs of spins couple more strongly.", "The crystal's relaxation moved far from the starting structure.", "The crystal's relaxation began in space group I-42m with 8 atoms in the primitive cell, and ended within 0.03 Å of the higher symmetry of space group I4/mmm.", "The magnetic order is undecided, since the lowest states are too close to rank with confidence. One of them has a net moment of 2.0 μB per formula unit, and the values are for another. Spins are opposed in half of the Co–Co pairs at 5.63 Å and in half at 6.19 Å. The spins form alternating (101) layers, 4.7 Å apart.", "This is the lowest state found from 14 collinear starts. The list's distances and energies, per Co, are from rougher runs with fewer k-points, on the structure relaxed from parallel spins. With the two compared states relaxed and with the full k-points, this state lies 0.3 meV per Co below parallel spins. The gap depends on the order: in r²SCAN+U and on the same k-points, another state, with a net moment of 2.0 μB per formula unit, has a gap that is 0.30 eV narrower. The list leaves out the state without moments, which lies at +2018.", "The electrons with a U may settle in several states, and this is the lowest that a search found in this cell. With parallel spins, the high-spin state, with moments of up to 2.8 μB, lies 36 meV per atom higher."]}}